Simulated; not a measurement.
{"formula": "KAlW2O8", "space_group": "P-3m1", "property": "orbital make-up of the electronic states", "method": {"name": "r²SCAN, with Löwdin's projections of the states", "program": "our DFT code", "known_error": "In our tests on 61 crystals, our DFT code and VASP agreed within 0.05 eV on a centre and 1 point on a share nine times in ten, but another choice of orbitals often changes a share by 10 to 60% of itself, and typically moves a centre by 0.1 eV, or by 0.3 for an early metal's d and 0.7 for a metal's p."}, "notes": ["Our DFT code projects the states on free atoms' orbitals, made orthogonal by Löwdin's method, and our own script averages over energy, so counts and shares are approximate.", "A shell's centre is the mean energy of the middle 80% of its filled states, over all its element's atoms, and its marks are the means around their 10% and 90% points. Its count includes its share of the bonds, so a formally empty shell has one too.", "What a shell has below the lowest energy that is counted, as in the 2s bands of N, O and F, is left out, so its count can be short.", "Energies are from the valence-band top, and states are counted down to −12 eV, or −17 for K 3p. A shell may have gaps between its marks, so its centre is a mean and needn't be a level. Weight in a distant band can pull a mark far out, and the centre too.", "The shares of the highest filled and the lowest empty state are means over any states that are degenerate with them. Those within 0.3 eV can differ, since a flatter band nearby can outweigh that state.", "The rest of the states lies in shells that aren't named, such as most elements' outer s, or in no orbital, as between the atoms. Most metals' empty p shells aren't projected on, so their neighbours' counts and shares take in part of that weight.", "These states are calculated without spin–orbit coupling, which would split W 5d.", "The remaining notes are on the crystal's structure and ground state.", "In a wide-gap oxide of Ti, V, Nb, Ta, Mo or W, the gap in r²SCAN is typically 0 to 15% below the measured edge of absorption, by our tests."], "values": {"filled_shells": {"K 3p": {"electrons_per_atom": 6.0, "centre_eV": -10.78, "lower_mark_eV": -10.8, "upper_mark_eV": -10.7}, "Al 3p": {"electrons_per_atom": 0.6, "centre_eV": -4.53, "lower_mark_eV": -5.0, "upper_mark_eV": -2.3}, "W 5d": {"electrons_per_atom": 3.2, "centre_eV": -3.57, "lower_mark_eV": -5.0, "upper_mark_eV": -2.4}, "O 2p": {"electrons_per_atom": 4.9, "centre_eV": -2.09, "lower_mark_eV": -4.6, "upper_mark_eV": -0.3}}, "shares_within_0.3_eV_of_the_valence_band_top_percent": {"O 2p": 98, "the rest": 1}, "shares_within_0.3_eV_of_the_conduction_band_bottom_percent": {"W 5d": 59, "O 2p": 33, "Al 3p": 1, "the rest": 7}, "shares_of_the_highest_filled_state_percent": {"O 2p": 99, "the rest": 1}, "shares_of_the_lowest_empty_state_percent": {"W 5d": 61, "O 2p": 33, "the rest": 6}}, "structure": {"cell": {"a": 5.571, "c": 7}, "sites": [["K", "1a", 0, 0, 0], ["Al", "1b", 0, 0, 0.5], ["W", "2d", "1/3", "2/3", 0.2612], ["O", "2d", "1/3", "2/3", 1.0126], ["O", "6i", 0.1576, 0.8424, 0.341]], "relaxed_in": "r²SCAN", "starting_structure": "a calculated one from the Open Quantum Materials Database"}, "ground_state": {"method": "r²SCAN", "program": "our DFT code", "energy_above_hull_meV_per_atom": 11, "magnetic_order": "none"}, "notes_on_the_results": {"notes": ["The highest energy at which K 3p holds most of the states is −10.72 eV, and the next band begins 4.50 eV above that."]}, "run_times": {"this_property": ["Our DFT code, r²SCAN single point with density of states (12 atoms, 100 k-points, 1,152-point k-mesh for the density of states): 14 s on 16 vCPUs (Intel Xeon)."]}}